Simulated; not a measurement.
{"formula": "BeSnN2", "space_group": "I-42d", "property": "Pockels effect", "method": {"name": "r²SCAN perturbation theory for χ⁽²⁾, the Raman tensors, the Born charges and the vibrations at Γ, in a clamped cell at 0 K and at low optical frequency", "program": "The DFT code, with our own scripts for combining those by Veithen, Gonze and Ghosez's formula", "known_error": "In our tests on ten bulk crystals with gaps over 1.5 eV in r²SCAN, a main entry was typically 16% from the measured one and 0.6 to 1.3 times it, but three or four times off against films of AlN and GaN, and other entries were rougher."}, "notes": ["r is in Voigt's notation, with x, y and z along a, b and c. Symmetry gives the entries that aren't listed, and all change sign in the inverted crystal.", "Each largest value is over all polarisations of the light and directions of the field. The field's sense, which isn't given, is the one that makes r positive, and its parts' signs follow that.", "A field E changes the refractive index n by −n³rE/2.", "The values leave out spin–orbit coupling.", "The remaining notes are on the crystal's structure and ground state.", "The gap in r²SCAN is typically 20 to 30% too narrow, by our tests."], "caution": "The crystal's structure or ground state is in some doubt; see the notes after the results.", "values": {"largest_r_pm_per_V": 1.3, "largest_n3r_pm_per_V": 19.6, "largest_n3r_over_the_permittivity_along_the_field_pm_per_V": 1.72, "of_the_largest_r": {"light_polarised": "at θ = 50° from z and φ = 45° from x", "field": "at θ = 67° from z and φ = 45° from x", "electrons_part_pm_per_V": -0.17, "ions_part_pm_per_V": 1.47, "clamped_permittivity_along_the_field": 11.4, "vibrations_that_give_most": [{"frequency_cm-1": 652, "part_pm_per_V": 1.11, "kinetic_energy": "57% on N and 41% on Be"}, {"frequency_cm-1": 668, "part_pm_per_V": 0.24, "kinetic_energy": "94% on N"}]}, "r_pm_per_V": {"r41": 1.21, "r63": 0.89}, "electrons_parts_pm_per_V": {"r41": -0.15, "r63": -0.15}, "ions_parts_pm_per_V": {"r41": 1.36, "r63": 1.04}, "refractive_indices_for_light_polarised": {"across c": 2.489, "along c": 2.444}}, "structure": {"cell": {"a": 4.433, "c": 8.963}, "sites": [["Be", "4a", 0, 0, 0], ["Sn", "4b", 0, 0, 0.5], ["N", "8d", 0.1978, 0.25, 0.125]], "relaxed_in": "r²SCAN", "starting_structure": "a calculated one from the Open Quantum Materials Database"}, "ground_state": {"method": "r²SCAN", "program": "dft", "energy_above_hull_meV_per_atom": 85, "magnetic_order": "none"}, "notes_on_the_results": {"notes": ["The electrons' response keeps r²SCAN's own gap, which is about 1.7 eV on its k-mesh, though a mesh can miss the band edges. The cell is clamped, as above its acoustic resonances, so the part that a piezoelectric strain adds is left out.", "The product n³r is largest for about the same light and field as r.", "The ratio of n³r to the clamped permittivity along the field is largest for about the same light and field as r.", "The remaining notes are on the crystal's structure and ground state.", "Another structure of this formula, one built by analogy with a form of BeSiN₂, in space group Pna2_1, lies 28 meV per atom below the crystal."]}, "run_times": {"this_property": ["r²SCAN DFPT Raman tensors and χ⁽²⁾ with their ground state (8 atoms, 5×5×5 k-mesh, 10×10×10 k-mesh for the density and further k-points of its own for the field's response): 83 s on 16 vCPUs (Intel Xeon).", "r²SCAN DFPT Γ-point phonons, permittivity and Born charges with their ground state (8 atoms, 200 k-points, further k-points of its own for the field's response): 22 s on 16 vCPUs (Intel Xeon).", "Together these used 28 vCPU-minutes."]}}